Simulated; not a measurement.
{"formula": "Co9S8", "space_group": "Fm-3m", "property": "magnetic ordering temperature, exchange couplings and magnons", "method": {"name": "r²SCAN linear response, with a classical Monte Carlo", "program": "The DFT code and UppASD 6.0.2"}, "notes": ["The spins are turned slightly, with all the electrons free to relax, and the energy is mapped on E = −Σ J e·e over pairs of unit vectors, so a positive J favours parallel spins.", "The response is on a k-mesh of 343 points, with 182 empty bands and a smearing of 0.1 eV.", "The model leaves out anisotropy, which can hold a collinear order against a small gain.", "The Curie–Weiss temperature is much rougher than an ordering temperature, and can have the wrong sign where couplings compete.", "A coupling's neighbours are the number of such pairs that an atom of its first site has, on average.", "An element's sites are numbered as they come in the structure.", "The remaining notes are on the crystal's structure and ground state.", "r²SCAN puts the magnetic metals Cr, Fe and Co too low in energy beside many of their compounds, so this crystal's energy above the hull may be too high."], "caution": "Some of these results are doubtful; see the notes after them.", "values": {"neel_temperature_K": null, "mean_field_temperature_K": null, "curie_weiss_temperature_K": -86, "model_keeps_the_order": false, "magnon_bandwidth_meV": null, "mean_spins_with_what_they_induce_μB": {"Co2": 0.17}, "chief_couplings": [{"pair": "Co2–Co2", "distance_Å": 2.45, "neighbours": 3, "spins": "33% opposed", "J_meV": -0.97}, {"pair": "Co2–Co2", "distance_Å": 3.4, "neighbours": 3, "spins": "67% opposed", "J_meV": -3.38}, {"pair": "Co2–Co2", "distance_Å": 3.47, "neighbours": 3, "spins": "67% opposed", "J_meV": -1.65}, {"pair": "Co2–Co2", "distance_Å": 4.2, "neighbours": 3, "spins": "opposed", "J_meV": -0.86}, {"pair": "Co2–Co2", "distance_Å": 4.25, "neighbours": 1, "spins": "opposed", "J_meV": -1.84}, {"pair": "Co2–Co2", "distance_Å": 5.42, "neighbours": 12, "spins": "33% opposed", "J_meV": -0.22}, {"pair": "Co2–Co2", "distance_Å": 7.3, "neighbours": 6, "spins": "33% opposed", "J_meV": 0.35}, {"pair": "Co2–Co2", "distance_Å": 7.3, "neighbours": 6, "spins": "33% opposed", "J_meV": 0.07}]}, "structure": {"cell": {"a": 9.724}, "sites": [["Co", "4a", 0, 0, 0], ["Co", "32f", 0.3738, 0.3738, 0.3738], ["S", "8c", 0.25, 0.25, 0.25], ["S", "24e", 0.2387, 0, 0]], "relaxed_in": "r²SCAN", "starting_structure": "a measured one from the Crystallography Open Database"}, "ground_state": {"method": "r²SCAN", "program": "dft", "energy_above_hull_meV_per_atom": 50, "magnetic_order": "antiferromagnetic", "kind_of_order_is_decided_in_this_method": false}, "notes_on_the_results": {"notes": ["With all its spins parallel, the crystal lies 0.42 meV per spin above this order in r²SCAN, which is far less than in the model. So its spins don't follow the model, and none of these values can be relied on.", "In this calculation it is a metal.", "All of one atom's couplings add up to: Co2 +6.98 meV. In such a sum each counts as positive where it favours this order. The model fades them out between 7 and 14 Å, and each sum is of the faded ones, though the chief couplings are given whole. Pairs that the crystal's symmetry relates have different couplings in this order, which no Heisenberg model on a rigid lattice would give. The couplings are therefore averaged, and then add up to: Co2 +6.67 meV. In the model, parallel spins lie 14 meV per spin above this order, with the structure held.", "Cooled in UppASD, the model ends in a spiral or canted state, 0.56 meV per spin below this order. That gain is 14.4% of the cooled state's energy. In that state the Co2–Co2 pairs at 3.40 Å that are opposed in this order have a mean cosine of −0.34, and the Co2–Co2 pairs at 3.40 Å that are parallel in this order have a mean cosine of −0.33. That is for the averaged couplings. With those that were calculated, a small turn lowers this order's energy.", "In a classical Monte Carlo (UppASD) the cooled state orders at 5.7 K, against 30 K in mean field. Since that state isn't the collinear order that was calculated, neither of its temperatures is given as a value. Couplings from small turns may not hold so far from the calculated order, so they suggest only that turning some spins would lower it. Many other orders have almost the same energy, and the order in which the simulated sample began may only be frozen in, so the Monte Carlo's figure is an upper bound.", "The remaining notes are on the crystal's structure and ground state.", "Its volume ends 6% smaller than in the measured structure from which it began, which is beyond the usual error.", "An atom of Co has a shortest bond of 2.32 Å, against 2.48 in the starting structure. So it may have ended in a lower spin state than the real crystal's, and then the structure, moments and gap aren't the real one's.", "Learned potentials relaxed some other structures of this formula and put them higher, and DFT didn't calculate them, so one may still be lower.", "The magnetic order is undecided, since the lowest states are too close to rank with confidence. DFT often gives a metal weak moments that the real one lacks, so this one's may not be real."]}, "run_times": {"this_property": ["r²SCAN single point (17 atoms, 75 k-points, spin-polarised, light settings): 26 s on 4 vCPUs (AMD EPYC).", "r²SCAN single point with exchange couplings (17 atoms, 7×7×7 k-mesh, spin-polarised): 65 min on 16 vCPUs (AMD EPYC).", "UppASD, classical Heisenberg Monte Carlo temperature scan with the model's ground state (8 spins and 1,628 couplings per cell, supercells of some thousands of spins): 2.9 min on 16 vCPUs (AMD EPYC).", "Together these used 18 vCPU-hours."]}}